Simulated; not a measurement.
{"formula": "La5YAg6", "space_group": "Cmmm", "property": "optical response and colour of a metal", "method": {"name": "r²SCAN", "program": "dft", "known_error": "In our tests on 21 metals, its reflectance near 633 nm missed the measured one by 4 percentage points in the median, but by 19 to 28 in copper, TiN and AuAl₂, and in an earlier test by 38 in VN."}, "notes": ["The spectrum is that of independent particles, without local fields or spin–orbit coupling. The free electrons' damping isn't calculated, but taken as 0.1 eV. The transitions between bands are smeared by 0.1 eV, and their lifetimes, which would smooth peaks and dips, are left out.", "A reflectance is a flat surface's at normal incidence, and the colour is that of its mirror reflection in daylight. They and ε are means over polarisations. The film is free-standing and has that mean ε, and the sunlight is AM1.5G. The sphere is far smaller than the wavelength, and a value for a range is a mean over photon energy. The dip is the lowest clear local minimum from 390 to 750 nm, and its place is only rough.", "r²SCAN puts the filled d bands of Ag too high, so any transitions from them begin too low, in a true metal by some tenths of an eV. r²SCAN misplaces the f levels of La, so the transitions from or to them are unreliable.", "The lowest plasmon is taken as the first energy at which ε₁ rises through zero with an ε₂ under 2, or under 5 if that zero is sharp. The strongest peak of energy loss can lie far higher. Over 8 eV ε₁ often grazes zero, so the plasmon can be many eV wide, and another zero could have counted. Its energy hasn't been tested against measurement."], "values": {"unscreened_plasma_energy_of_free_electrons_eV": 4.16, "least_unscreened_plasma_energy_over_polarisations_eV": 3.94, "polarisation_of_plasmon_and_onset": "none, as they are those of the mean ε", "lowest_plasmon_eV": 10.95, "interband_onset_eV": null, "reflectance_percent": {"450 nm": 45, "550 nm": 46, "633 nm": 51, "650 nm": 53}, "permittivity_at_633_nm": {"ε1": -3.5, "ε2": 10}, "dip_in_reflectance": {"wavelength_nm": 570, "reflectance_percent": 45}, "interband_ε2": {"0.5 eV": 49, "0.75 eV": 34, "1 eV": 24, "1.25 eV": 18, "1.5 eV": 14, "2 eV": 9.7, "3 eV": 7.3, "5 eV": 4.6}, "plasmonic_quality_−ε1/ε2_at_633_nm": 0.34, "colour_CIELAB": {"L*": 75, "a*": -4, "b*": 3, "C*": 5}, "sunlight_absorbed_by_an_opaque_piece_percent": 41, "daylight_through_a_10_nm_film_percent": 37, "width_of_hyperbolic_range_eV": 0.0, "absorption_of_a_small_sphere_in_water_um2_per_um3": {"400 to 700 nm": 27, "700 to 1350 nm": 7.6}, "mean_interband_ε2_from_800_to_2500_nm": 26}, "structure": {"cell": {"a": 5.339, "b": 16.084, "c": 7.574}, "sites": [["La", "2a", 0, 0, 0], ["La", "4i", 0, 0.3311, 0], ["La", "4j", 0, 0.3326, 0.5], ["Y", "2d", 0, 0, 0.5], ["Ag", "4l", 0, 0.5, 0.2661], ["Ag", "8n", 0, 0.1595, 0.2575]], "relaxed_in": "r²SCAN", "starting_structure": "a calculated one from the Alexandria database"}, "ground_state": {"method": "r²SCAN", "program": "dft", "energy_above_hull_meV_per_atom": 12, "magnetic_order": "none"}, "notes_on_the_results": {"notes": ["The free electrons' plasma energy is 4.16 eV (4.3 along a, 4.2 along b and 3.9 along c). The mean ε₁ first rises through zero at 3.71 eV, but with an ε₂ of 6.1 that is too damped to count as a plasmon. The lowest zero that is sharp, or has little loss, is the plasmon at 10.95 eV.", "Up to 8 eV, the mean ε₂ of the transitions between bands has local peaks of 14 at 2.3 eV and 7.0 at 5.4 eV. It is already over 1 at 0.3 eV, the lowest energy that is looked at, so no onset is given. A clear window, in which it stays under 1 just above the plasmon, is looked for only where the plasmon lies under 5 eV.", "Between 0.5 and 5 eV, a small sphere of it in water absorbs with its most prominent peak at 4.56 eV, where its cross-section for each volume is 70 μm² per μm³ and ε is −0.41 + 5.0i. The sphere's plasmon needs ε₁ near −3.5 and a small ε₂."]}, "run_times": {"this_property": ["r²SCAN single point with independent-particle optics (12 atoms, 192 k-points, 96-point k-mesh for the optics, 246 bands, k·p interpolation between the k-points): 2.0 min on 4 vCPUs (AMD EPYC)."]}}